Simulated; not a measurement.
{"formula": "MnNi5Sb", "space_group": "P4/mmm", "property": "plasma frequency and Fermi velocity", "method": {"name": "r²SCAN", "program": "The DFT code and BoltzTraP2 26.3.1", "known_error": "In our tests on 28 metals, its plasma frequencies missed the measured ones by 13% in the median and were mostly too high, most of all in the magnets Fe and FeSn, at 1.7 and 2.6 times the measured."}, "notes": ["BoltzTraP2 interpolated the bands from 3598 irreducible k-points. The sums over the Fermi surface are at 300 K, without spin–orbit coupling. The plasma frequency is Drude's, unscreened. All electrons are taken to have one mean free path λ, which isn't calculated. Correlations that make electrons heavier are left out.", "These are the figures of the magnetic order that is given, and can change much with that order.", "The remaining notes are on the crystal's structure and ground state.", "r²SCAN can give a metal moments that are too large, or that the real one lacks, and can choose the wrong order."], "structure": {"cell": {"a": 3.565, "c": 7.191}, "sites": [["Mn", "1a", 0, 0, 0], ["Ni", "1c", 0.5, 0.5, 0], ["Ni", "4i", 0, 0.5, 0.2443], ["Sb", "1d", 0.5, 0.5, 0.5]], "relaxed_in": "r²SCAN", "starting_structure": "a calculated one from the Alexandria database"}, "values": {"plasma_frequency_eV": 3.92, "rms_fermi_velocity_1e5_m_per_s": 3.47, "resistivity_times_mean_free_path_1e-16_ohm_m2": 14.2, "lowest_plasma_frequency_eV": 3.86, "highest_plasma_frequency_eV": 4.03, "resistivity_times_mean_free_path_along_best_axis_1e-16_ohm_m2": 14.2, "resistivity_times_mean_free_path_along_worst_axis_1e-16_ohm_m2": 14.3, "spin_polarisation_of_current_percent": 55}, "ground_state": {"method": "r²SCAN", "program": "dft", "energy_above_hull_meV_per_atom": 98, "magnetic_order": "ferromagnetic"}, "notes_on_the_results": {"notes": ["The plasma frequency is 3.86 eV in the ab plane and 4.03 along c, with a root mean square of 3.92.", "The resistivity times λ is 14.2 × 10⁻¹⁶ Ω m² in the ab plane and 14.3 along c, with a harmonic mean of 14.2.", "The mean plasma frequency is 3.45 eV for the majority spin and 1.85 eV for the minority spin, which add in squares. In these sums the two spins have 0.24 and 0.39 states per eV and atom, with root-mean-square velocities of 4.97 and 2.08 × 10⁵ m/s. With one relaxation time, the current's spin polarisation is 55%, in favour of the majority spin."]}, "run_times": {"this_property": ["r²SCAN single point with band energies, 17 runs (7 atoms, 968 k-points, spin-polarised): from 10 s (bands at 90 k-points) to 22 s (bands at 514 k-points) on 16 vCPUs (AMD EPYC), summing to 4.6 min.", "BoltzTraP2, band interpolation and Boltzmann transport, 4 runs (7 atoms, 15 bands): from 9 s (216 irreducible k-points) to 20 s (1,330 irreducible k-points) on 4 vCPUs (AMD EPYC), summing to 53 s.", "BoltzTraP2, band interpolation and Boltzmann transport (7 atoms, 15 bands, 3,598 irreducible k-points): 1.8 min on 32 vCPUs (AMD EPYC).", "Together these used 2.2 vCPU-hours."]}}